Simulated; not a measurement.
{"series": "AlN with 2 X on cation sites and 2 Hf on cation sites, in a cell of 48 formula units, stress-free", "what_changes": "the element X", "about": "These values are gathered from the members' own records, and the series may have further members that aren't given here. A pair of members is compared in the methods that have both. The methods disagree on it if two put it in opposite orders, each by more than any stated margin, and it's otherwise too close to tell if one is within that margin. Signs are counted likewise. A percentage is null where the mean size is within the margin. Agreement between methods doesn't show that they're right.", "quantities": [{"quantity": "the rock salt phase's energy over the wurtzite phase's, in meV per formula unit", "methods_and_checks": ["DFT, from structures that the learned potential PET-MAD proposed. Each semilocal functional has its own relaxations, and any other method is a single point on those of r²SCAN+rVV10. Rock salt's cations are always quasi-random. The nearest checks against measurements follow, for r²SCAN+rVV10. The dopant's share past which rock salt is lower than wurtzite, against where it first appears in films: 33% off on 4 values (mark 25%). This missed our marks. It's 49% against 35 to 40% in AlScN, 37% against 58% in ZnMgO, and 19% against 30% in AlCrN."], "members": [{"member": "Mg", "r²SCAN+rVV10": 266.4, "r²SCAN": 308.7, "PBEsol": 178.0, "LDA": 163.2, "HSE06": 259.6}, {"member": "Ca", "r²SCAN+rVV10": 294.1, "r²SCAN": 336.7, "PBEsol": 201.0, "LDA": 186.9, "HSE06": 289.0}, {"member": "Zn", "r²SCAN+rVV10": 308.5, "r²SCAN": 351.2, "PBEsol": 219.7, "LDA": 207.7, "HSE06": 301.6}, {"member": "Be", "r²SCAN+rVV10": 298.8, "r²SCAN": 339.3, "PBEsol": 208.2, "LDA": 195.4, "HSE06": 289.6}, {"member": "Sr", "r²SCAN+rVV10": 360.2, "r²SCAN": 401.9, "PBEsol": 261.4, "LDA": 251.8, "HSE06": 352.6}], "agreement": {"margin": 2.0, "all methods": {"on_each_member's_sign": {"agree": 5, "disagree": 0}, "on_each_pair's_order": {"agree": 9, "disagree": 0, "too_close_to_tell": 1}}, "r²SCAN against r²SCAN+rVV10": {"on_each_member's_sign": {"agree": 5, "disagree": 0}, "on_each_pair's_order": {"agree": 10, "disagree": 0}, "mean_difference": 42.0, "mean_absolute_difference_as_percent_of_the_mean_size": 13.7, "mean_absolute_difference_in_changes_between_members_as_percent_of_their_mean_size": 2.6}, "PBEsol against r²SCAN+rVV10": {"on_each_member's_sign": {"agree": 5, "disagree": 0}, "on_each_pair's_order": {"agree": 10, "disagree": 0}, "mean_difference": -91.9, "mean_absolute_difference_as_percent_of_the_mean_size": 30.1, "mean_absolute_difference_in_changes_between_members_as_percent_of_their_mean_size": 12.4}, "LDA against r²SCAN+rVV10": {"on_each_member's_sign": {"agree": 5, "disagree": 0}, "on_each_pair's_order": {"agree": 10, "disagree": 0}, "mean_difference": -105.0, "mean_absolute_difference_as_percent_of_the_mean_size": 34.2, "mean_absolute_difference_in_changes_between_members_as_percent_of_their_mean_size": 9.5}, "HSE06 against r²SCAN+rVV10": {"on_each_member's_sign": {"agree": 5, "disagree": 0}, "on_each_pair's_order": {"agree": 9, "disagree": 0, "too_close_to_tell": 1}, "mean_difference": -7.12, "mean_absolute_difference_as_percent_of_the_mean_size": 2.3, "mean_absolute_difference_in_changes_between_members_as_percent_of_their_mean_size": 4.5}}}, {"quantity": "the wurtzite phase's gap, in eV", "methods_and_checks": ["DFT, from structures that the learned potential PET-MAD proposed. Each semilocal functional has its own relaxations, and any other method is a single point on those of r²SCAN+rVV10. The gap counts a defect's level. The nearest checks against measurements follow. The HSE06 gap, against AlScN, AlBN, AlYN and ZnMgO films: 12% off on 13 values (mark 10%); the changes are 39% off; 7 of 8 go the right way. This missed our marks."], "members": [{"member": "Mg", "r²SCAN+rVV10": 4.45, "r²SCAN": 4.46, "PBEsol": 3.73, "LDA": 3.92, "HSE06": 5.19}, {"member": "Ca", "r²SCAN+rVV10": 4.05, "r²SCAN": 4.06, "PBEsol": 3.38, "LDA": 3.58, "HSE06": 4.84}, {"member": "Zn", "r²SCAN+rVV10": 4.21, "r²SCAN": 4.22, "PBEsol": 3.54, "LDA": 3.74, "HSE06": 5.0}, {"member": "Be", "r²SCAN+rVV10": 4.52, "r²SCAN": 4.55, "PBEsol": 3.87, "LDA": 3.96, "HSE06": 5.31}, {"member": "Sr", "r²SCAN+rVV10": 3.75, "r²SCAN": 3.76, "PBEsol": 3.09, "LDA": 3.31, "HSE06": 4.52}], "agreement": {"margin": 0.03, "all methods": {"on_each_member's_sign": {"agree": 5, "disagree": 0}, "on_each_pair's_order": {"agree": 10, "disagree": 0}}, "r²SCAN against r²SCAN+rVV10": {"on_each_member's_sign": {"agree": 5, "disagree": 0}, "on_each_pair's_order": {"agree": 10, "disagree": 0}, "mean_difference": 0.014, "mean_absolute_difference_as_percent_of_the_mean_size": 0.3, "mean_absolute_difference_in_changes_between_members_as_percent_of_their_mean_size": 2.1}, "PBEsol against r²SCAN+rVV10": {"on_each_member's_sign": {"agree": 5, "disagree": 0}, "on_each_pair's_order": {"agree": 10, "disagree": 0}, "mean_difference": -0.674, "mean_absolute_difference_as_percent_of_the_mean_size": 16.1, "mean_absolute_difference_in_changes_between_members_as_percent_of_their_mean_size": 7.7}, "LDA against r²SCAN+rVV10": {"on_each_member's_sign": {"agree": 5, "disagree": 0}, "on_each_pair's_order": {"agree": 10, "disagree": 0}, "mean_difference": -0.494, "mean_absolute_difference_as_percent_of_the_mean_size": 11.8, "mean_absolute_difference_in_changes_between_members_as_percent_of_their_mean_size": 15.5}, "HSE06 against r²SCAN+rVV10": {"on_each_member's_sign": {"agree": 5, "disagree": 0}, "on_each_pair's_order": {"agree": 10, "disagree": 0}, "mean_difference": 0.776, "mean_absolute_difference_as_percent_of_the_mean_size": 18.5, "mean_absolute_difference_in_changes_between_members_as_percent_of_their_mean_size": 6.2}}}, {"quantity": "the barrier to uniform reversal by the layered hexagonal structure, in meV per formula unit", "methods_and_checks": ["DFT, from structures that the learned potential PET-MAD proposed. Each semilocal functional has its own relaxations, and any other method is a single point on those of r²SCAN+rVV10. A barrier is its top over the starting state, so it leaves out the larger climb from any lower structure on the way. Barriers have no measured values. The nearest checks against measurements follow, for r²SCAN+rVV10. The steepest slope of a uniform reversal's energy against its polarisation, in stress-free cells, against alloy films' coercive fields: 4.0 times as large on 9 values (mark 50%). This missed our marks. In clamped AlScN it's 6 times. Films switch by nuclei and moving walls. That slope's relative changes, against those of coercive fields: the changes are 39% off; 12 of 14 go the right way. This met our marks."], "members": [{"member": "Mg", "r²SCAN+rVV10": 188.8, "r²SCAN": 197.5, "PBEsol": 158.3, "LDA": 156.6, "HSE06": 186.3}, {"member": "Ca", "r²SCAN+rVV10": 202.8, "r²SCAN": 211.8, "PBEsol": 168.2, "LDA": 166.2, "HSE06": 200.3}, {"member": "Zn", "r²SCAN+rVV10": 207.9, "r²SCAN": 217.0, "PBEsol": 176.1, "LDA": 175.2, "HSE06": 205.1}, {"member": "Be", "r²SCAN+rVV10": 202.2, "r²SCAN": 211.2, "PBEsol": 169.7, "LDA": 168.1, "HSE06": 199.5}, {"member": "Sr", "r²SCAN+rVV10": 239.2, "r²SCAN": 248.2, "PBEsol": 200.1, "LDA": 199.9, "HSE06": 235.0}], "agreement": {"margin": 2.0, "all methods": {"on_each_member's_sign": {"agree": 5, "disagree": 0}, "on_each_pair's_order": {"agree": 9, "disagree": 0, "too_close_to_tell": 1}}, "r²SCAN against r²SCAN+rVV10": {"on_each_member's_sign": {"agree": 5, "disagree": 0}, "on_each_pair's_order": {"agree": 9, "disagree": 0, "too_close_to_tell": 1}, "mean_difference": 8.96, "mean_absolute_difference_as_percent_of_the_mean_size": 4.3, "mean_absolute_difference_in_changes_between_members_as_percent_of_their_mean_size": 0.8}, "PBEsol against r²SCAN+rVV10": {"on_each_member's_sign": {"agree": 5, "disagree": 0}, "on_each_pair's_order": {"agree": 9, "disagree": 0, "too_close_to_tell": 1}, "mean_difference": -33.7, "mean_absolute_difference_as_percent_of_the_mean_size": 16.2, "mean_absolute_difference_in_changes_between_members_as_percent_of_their_mean_size": 18.8}, "LDA against r²SCAN+rVV10": {"on_each_member's_sign": {"agree": 5, "disagree": 0}, "on_each_pair's_order": {"agree": 9, "disagree": 0, "too_close_to_tell": 1}, "mean_difference": -35.0, "mean_absolute_difference_as_percent_of_the_mean_size": 16.8, "mean_absolute_difference_in_changes_between_members_as_percent_of_their_mean_size": 17.0}, "HSE06 against r²SCAN+rVV10": {"on_each_member's_sign": {"agree": 5, "disagree": 0}, "on_each_pair's_order": {"agree": 9, "disagree": 0, "too_close_to_tell": 1}, "mean_difference": -2.94, "mean_absolute_difference_as_percent_of_the_mean_size": 1.4, "mean_absolute_difference_in_changes_between_members_as_percent_of_their_mean_size": 3.5}}}, {"quantity": "the barrier on the lowest free path found, in meV per formula unit", "methods_and_checks": ["DFT, from structures that the learned potential PET-MAD proposed. Each semilocal functional has its own relaxations, and any other method is a single point on those of r²SCAN+rVV10. A barrier is its top over the starting state, so it leaves out the larger climb from any lower structure on the way. On a free path the rows of atoms needn't reverse in step, so its barrier depends on the cell's size. The main method is r²SCAN+rVV10. The other methods have only the saddle that is highest in the main one. Barriers have no measured values. The nearest checks against measurements follow, for r²SCAN+rVV10. The steepest slope of a uniform reversal's energy against its polarisation, in stress-free cells, against alloy films' coercive fields: 4.0 times as large on 9 values (mark 50%). This missed our marks. In clamped AlScN it's 6 times. Films switch by nuclei and moving walls. That slope's relative changes, against those of coercive fields: the changes are 39% off; 12 of 14 go the right way. This met our marks."], "members": [{"member": "Mg", "r²SCAN+rVV10": 87.1, "r²SCAN": 83.4, "PBEsol": 85.0, "LDA": 88.3, "HSE06": 83.9}, {"member": "Ca", "r²SCAN+rVV10": 79.5, "r²SCAN": 76.3, "PBEsol": 77.7, "LDA": 80.5, "HSE06": 76.5}, {"member": "Zn", "r²SCAN+rVV10": 84.7, "r²SCAN": 81.0, "PBEsol": 82.8, "LDA": 86.3, "HSE06": 81.5}, {"member": "Be", "r²SCAN+rVV10": 83.6, "r²SCAN": 80.3, "PBEsol": 81.5, "LDA": 84.6, "HSE06": 80.2}, {"member": "Sr", "r²SCAN+rVV10": 77.6, "r²SCAN": 74.1, "PBEsol": 75.6, "LDA": 78.6, "HSE06": 74.0}], "agreement": {"margin": 2.0, "all methods": {"on_each_member's_sign": {"agree": 5, "disagree": 0}, "on_each_pair's_order": {"agree": 7, "disagree": 0, "too_close_to_tell": 3}}, "r²SCAN against r²SCAN+rVV10": {"on_each_member's_sign": {"agree": 5, "disagree": 0}, "on_each_pair's_order": {"agree": 8, "disagree": 0, "too_close_to_tell": 2}, "mean_difference": -3.48, "mean_absolute_difference_as_percent_of_the_mean_size": 4.2, "mean_absolute_difference_in_changes_between_members_as_percent_of_their_mean_size": 5.8}, "PBEsol against r²SCAN+rVV10": {"on_each_member's_sign": {"agree": 5, "disagree": 0}, "on_each_pair's_order": {"agree": 8, "disagree": 0, "too_close_to_tell": 2}, "mean_difference": -1.98, "mean_absolute_difference_as_percent_of_the_mean_size": 2.4, "mean_absolute_difference_in_changes_between_members_as_percent_of_their_mean_size": 3.3}, "LDA against r²SCAN+rVV10": {"on_each_member's_sign": {"agree": 5, "disagree": 0}, "on_each_pair's_order": {"agree": 7, "disagree": 0, "too_close_to_tell": 3}, "mean_difference": 1.16, "mean_absolute_difference_as_percent_of_the_mean_size": 1.4, "mean_absolute_difference_in_changes_between_members_as_percent_of_their_mean_size": 5.8}, "HSE06 against r²SCAN+rVV10": {"on_each_member's_sign": {"agree": 5, "disagree": 0}, "on_each_pair's_order": {"agree": 8, "disagree": 0, "too_close_to_tell": 2}, "mean_difference": -3.28, "mean_absolute_difference_as_percent_of_the_mean_size": 4.0, "mean_absolute_difference_in_changes_between_members_as_percent_of_their_mean_size": 5.8}}}, {"quantity": "the polarisation that reverses by the layered hexagonal structure, in μC/cm²", "methods_and_checks": ["DFT, from structures that the learned potential PET-MAD proposed. Each semilocal functional has its own relaxations, and any other method is a single point on those of r²SCAN+rVV10. The nearest checks against measurements follow, for r²SCAN+rVV10. The polarisation, against the remanent one of AlScN, AlBN, AlYN, AlGdN, GaScN and ZnMgO films: 7% off on 15 values (mark 10%); the changes are 37% off; 6 of 6 go the right way. This met our marks."], "members": [{"member": "Mg", "r²SCAN+rVV10": 130.5, "r²SCAN": 130.3, "PBEsol": 129.3, "LDA": 131.3}, {"member": "Ca", "r²SCAN+rVV10": 128.6, "r²SCAN": 128.5, "PBEsol": 127.5, "LDA": 129.5}, {"member": "Zn", "r²SCAN+rVV10": 131.5, "r²SCAN": 131.3, "PBEsol": 130.5, "LDA": 132.6}, {"member": "Be", "r²SCAN+rVV10": 132.5, "r²SCAN": 132.3, "PBEsol": 131.3, "LDA": 133.4}, {"member": "Sr", "r²SCAN+rVV10": 128.3, "r²SCAN": 128.1, "PBEsol": 127.3, "LDA": 129.3}], "agreement": {"margin": 0.3, "all methods": {"on_each_member's_sign": {"agree": 5, "disagree": 0}, "on_each_pair's_order": {"agree": 9, "disagree": 0, "too_close_to_tell": 1}}, "r²SCAN against r²SCAN+rVV10": {"on_each_member's_sign": {"agree": 5, "disagree": 0}, "on_each_pair's_order": {"agree": 9, "disagree": 0, "too_close_to_tell": 1}, "mean_difference": -0.18, "mean_absolute_difference_as_percent_of_the_mean_size": 0.1, "mean_absolute_difference_in_changes_between_members_as_percent_of_their_mean_size": 1.8}, "PBEsol against r²SCAN+rVV10": {"on_each_member's_sign": {"agree": 5, "disagree": 0}, "on_each_pair's_order": {"agree": 9, "disagree": 0, "too_close_to_tell": 1}, "mean_difference": -1.1, "mean_absolute_difference_as_percent_of_the_mean_size": 0.8, "mean_absolute_difference_in_changes_between_members_as_percent_of_their_mean_size": 5.3}, "LDA against r²SCAN+rVV10": {"on_each_member's_sign": {"agree": 5, "disagree": 0}, "on_each_pair's_order": {"agree": 9, "disagree": 0, "too_close_to_tell": 1}, "mean_difference": 0.94, "mean_absolute_difference_as_percent_of_the_mean_size": 0.7, "mean_absolute_difference_in_changes_between_members_as_percent_of_their_mean_size": 6.2}}}]}